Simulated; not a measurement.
{"formula": "MnPt3Cu", "space_group": "Cmcm", "property": "magnetocrystalline anisotropy and orbital moments", "method": {"name": "r²SCAN with spin–orbit coupling, in the projected form, by second variation, summed by tetrahedra", "program": "dft", "known_error": "On 20 ferromagnetic metals in our tests, given their measured structures and orders, it had the measured easy direction for 16 and the anisotropy constant within a factor of two for 10, but another order can reverse its sign. r²SCAN has no unique form for spins that can tilt. On 60 random magnets with small cells, in the DFT code but with smearing, older PAW data and coarser k-meshes, the spin–orbit part in its multicollinear form, which we trust less, differed from the projected form's by a median of 21%, and had the other sign for 6. In the projected form, second variation came within 10% of self-consistent runs for 56 of the 58 of those that had both."}, "notes": ["These values belong to the calculated collinear order, which may well not be the real one, and another order would have others.", "In the calculated order, spins are opposed in half of the Mn–Mn pairs at 3.90 Å and in half at 4.60 Å. The real crystal's pattern can be another.", "With so heavy an element, second variation can be a third off a self-consistent result.", "The anisotropy is for 0 K, and includes the dipolar energy. We haven't tested the orbital moments against measurements.", "An element's sites are numbered as they come in the structure.", "The remaining notes are on the crystal's structure and ground state.", "r²SCAN can give a metal moments that are too large, or that the real one lacks, and can choose the wrong order."], "caution": "The crystal's structure or ground state is in some doubt; see the notes after the results.", "structure": {"cell": {"a": 3.909, "b": 18.75, "c": 3.899}, "sites": [["Mn", "4c", 0, 0.1519, 0.25], ["Pt", "4c", 0, 0.5544, 0.25], ["Pt", "4c", 0, 0.7499, 0.25], ["Pt", "4c", 0, 0.9442, 0.25], ["Cu", "4c", 0, 0.3484, 0.25]], "relaxed_in": "r²SCAN", "starting_structure": "a calculated one from the Alexandria database"}, "values": {"anisotropy_constant_MJ_per_m3": 2.19, "anisotropy_energy_meV_per_magnetic_atom": 0.97, "easy_axis": "[1 −0.36 0]", "hard_axis": "[1 0.12 0]", "direction_is_clear_of_the_k_point_error": true, "orbital_moments_μB": {"spins along [1 −0.36 0]": {"Mn": 0.037, "Pt2": -0.014, "Pt3": -0.003}, "spins along c": {"Mn": 0.049, "Pt2": -0.006, "Pt3": 0.005}}}, "ground_state": {"method": "r²SCAN", "program": "dft", "energy_above_hull_meV_per_atom": 32, "magnetic_order": "antiferromagnetic"}, "notes_on_the_results": {"notes": ["Spin–orbit coupling is added to the collinear state by second variation. In r²SCAN the spin moments within atomic spheres are Mn ±3.93, Pt2 ±0.03, Pt3 ±0.09 μB.", "The easiest direction is [1 −0.36 0]. Spins along c cost 0.97 meV per magnetic atom more, and along [1 0.12 0], the hardest, 1.51. The barrier between the first two is K = 2.19 MJ/m³, to within about 0.13 from the k-points and how they are summed. The order has less symmetry than the crystal, and this is for the domain whose spins are reversed by the shortest step along [1 −1 0] and kept by that along [110].", "In meV per magnetic atom, the energy along c less that along [1 −0.36 0] is made of +0.98 from spin–orbit coupling in second variation with smearing, +0.05 from removing the smearing and −0.06 from the dipolar fields between the atoms (without a sample's shape). Half the change in each element's spin–orbit energy is Mn −0.26, Pt +1.23, Cu +0.00. That splits what two elements cause together equally between them, and would add up to the first part if second order were exact.", "Orbital moments are means over a site's atoms, projected on orthogonalised (Löwdin) atomic orbitals, in second variation, and positive where parallel to the atom's spin.", "The dipolar part is summed over the spin density of the run without spin–orbit coupling. It leaves out each atom's field on itself, taking an atom to be all the points that lie nearest to it.", "In its projected form, r²SCAN sees the spin density only along the direction that is being tested, so a tilt of the spins away from that direction has no exchange field.", "The finest k-mesh has 4,050 points. The directions' energies are summed on it by tetrahedra, which have no smearing but converge more slowly with the k-mesh. The density, the spin and orbital moments and the elements' shares have a Gaussian smearing of 0.1 eV. The PAW data and the cutoff, of 627 eV, are the defaults of the DFT code.", "The remaining notes are on the crystal's structure and ground state.", "A non-collinear magnetic order, of which none was calculated, is likely to be lower."]}, "run_times": {"this_property": ["r²SCAN single point (20 atoms, 150 k-points, spin-polarised): 29 s on 16 vCPUs (Intel Xeon).", "NumPy and SciPy, dipolar sum over the spin density: 7 s on 16 vCPUs (Intel Xeon).", "r²SCAN single point with force-theorem magnetic anisotropy, continued from the converged state, 2 runs (20 atoms, 150 k-points, spin-polarised): 8.2 min (1,200-point k-mesh for the non-self-consistent bands) and 21 min (4,050-point k-mesh for the non-self-consistent bands) on 16 vCPUs (Intel Xeon).", "Together these used 8.1 vCPU-hours."]}}